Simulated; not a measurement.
{"series": "Scattering at the faces of Zr3Al (L12), flat and bare", "what_changes": "the face", "about": "These values are gathered from the members' own records, and the series may have further members that aren't given here. A pair of members is compared in the methods that have both. The methods disagree on it if two put it in opposite orders, each by more than any stated margin, and it's otherwise too close to tell if one is within that margin. Signs are counted likewise. A percentage is null where the mean size is within the margin. Agreement between methods doesn't show that they're right.", "quantities": [{"quantity": "drift_lost", "methods_and_checks": ["Plane-wave PAW DFT in the DFT code gave the probabilities with which the face reflects each Bloch state at the Fermi level of a half-infinite crystal into each other one. Boltzmann's equation then gave what that costs a current along the face, with the crystal's own band velocities and one mean free path for all states. Nothing is fitted. Each face is flat, and was relaxed in r²SCAN in its smallest repeat. All methods share those structures. Faces and their endings were chosen by their geometry, and not by their energies. drift_lost is 0 for a face that keeps every electron's velocity along it, and 1 for a diffuse one, and it passes 1 where electrons are turned back. One minus it is the specularity that gives a thick film the same resistivity under Fuchs' boundary condition on this crystal's own Fermi surface. That isn't the one that the free-electron formula would fit, nor the share that keeps its wavevector. The added resistivity times the thickness is for one such face on a film that is much thicker than the mean free path, and doesn't depend on that path. Both are means over the current's directions in the face, unless one is named. A point defect's cross-section is the rise in drift_lost over the flat bare face's, times the area for each defect. The atoms are frozen. Left out are roughness on scales beyond the cell, any conduction by surface states or by a covering layer itself, collisions while an electron lingers at the face, and a thin film's own quantised bands. This method missed its lab check. The main method differed from 14 measured rises in resistivity of thin single-crystal films, of 6 elemental metals, by a factor of 1.8 on average (all too low), with a guessed roughness or cover and the other face diffuse. In the one magnet it was over fourfold too low. It differed from 12 measured effects of covering or roughening a face by a factor of 2.0 on average, and on differences between one metal's covers did hardly better than predicting none. Nearly all of those measurements are from one laboratory. No compound has a firm check. Earlier calculations of scattering at faces missed too. For adsorbates in eight small cells, a cutoff of 570 eV, a thicker slab and a denser self-consistent mesh each moved drift_lost by at most 1.5%, four times the summed k-points by at most 3% (but one bare face's by 7%), and a deeper and finer relaxation by at most 6%. Cells 1.5 times as wide moved it by at most 3% for four rough faces and by +13% for an oxidised one, and raised four lone adsorbates' cross-sections by 0 to 23%. A smearing of 0.2 eV can itself change a face's reflections. Quantum wave packets, in tight-binding models fitted to DFT, were run on wide unrelaxed films 4 to 10 nm thick, with a lifetime of 15 fs. Their rise over the bulk's resistivity was the following multiple of this model's for the same finite film: 1.07 to 1.4 for rough Cu(111) and Cu(100), 1.4 to 1.6 for rough Rh(111), 1.6 to 2.4 for rough Mo(100), 0.8 to 0.9 for flat Cu(111), 1.2 to 1.3 for flat Rh(111), and 1.6 to 1.9 for flat Mo(100). On flat Cu(100) they gave a rise of 2 to 4%, where this model gives under 0.5%."], "members": [{"member": "Zr3Al(100), ending in Al and Zr", "r²SCAN": 0.195, "PBEsol": 0.183, "LAK": 0.188}, {"member": "Zr3Al(111)", "note": "Its own record has a doubt.", "r²SCAN": 0.87, "PBEsol": 0.85, "LAK": 0.842}], "agreement": {"margin": 0.02, "all methods": {"on_each_member's_sign": {"agree": 2, "disagree": 0}, "on_each_pair's_order": {"agree": 1, "disagree": 0}}, "PBEsol against r²SCAN": {"on_each_member's_sign": {"agree": 2, "disagree": 0}, "on_each_pair's_order": {"agree": 1, "disagree": 0}, "mean_difference": -0.016, "mean_absolute_difference_as_percent_of_the_mean_size": 3.0, "mean_absolute_difference_in_changes_between_members_as_percent_of_their_mean_size": 1.2}, "LAK against r²SCAN": {"on_each_member's_sign": {"agree": 2, "disagree": 0}, "on_each_pair's_order": {"agree": 1, "disagree": 0}, "mean_difference": -0.0175, "mean_absolute_difference_as_percent_of_the_mean_size": 3.3, "mean_absolute_difference_in_changes_between_members_as_percent_of_their_mean_size": 3.1}}}, {"quantity": "one face's added resistivity times the film's thickness, in µΩ cm nm", "methods_and_checks": ["Plane-wave PAW DFT in the DFT code gave the probabilities with which the face reflects each Bloch state at the Fermi level of a half-infinite crystal into each other one. Boltzmann's equation then gave what that costs a current along the face, with the crystal's own band velocities and one mean free path for all states. Nothing is fitted. Each face is flat, and was relaxed in r²SCAN in its smallest repeat. All methods share those structures. Faces and their endings were chosen by their geometry, and not by their energies. drift_lost is 0 for a face that keeps every electron's velocity along it, and 1 for a diffuse one, and it passes 1 where electrons are turned back. One minus it is the specularity that gives a thick film the same resistivity under Fuchs' boundary condition on this crystal's own Fermi surface. That isn't the one that the free-electron formula would fit, nor the share that keeps its wavevector. The added resistivity times the thickness is for one such face on a film that is much thicker than the mean free path, and doesn't depend on that path. Both are means over the current's directions in the face, unless one is named. A point defect's cross-section is the rise in drift_lost over the flat bare face's, times the area for each defect. The atoms are frozen. Left out are roughness on scales beyond the cell, any conduction by surface states or by a covering layer itself, collisions while an electron lingers at the face, and a thin film's own quantised bands. This method missed its lab check. The main method differed from 14 measured rises in resistivity of thin single-crystal films, of 6 elemental metals, by a factor of 1.8 on average (all too low), with a guessed roughness or cover and the other face diffuse. In the one magnet it was over fourfold too low. It differed from 12 measured effects of covering or roughening a face by a factor of 2.0 on average, and on differences between one metal's covers did hardly better than predicting none. Nearly all of those measurements are from one laboratory. No compound has a firm check. Earlier calculations of scattering at faces missed too. For adsorbates in eight small cells, a cutoff of 570 eV, a thicker slab and a denser self-consistent mesh each moved drift_lost by at most 1.5%, four times the summed k-points by at most 3% (but one bare face's by 7%), and a deeper and finer relaxation by at most 6%. Cells 1.5 times as wide moved it by at most 3% for four rough faces and by +13% for an oxidised one, and raised four lone adsorbates' cross-sections by 0 to 23%. A smearing of 0.2 eV can itself change a face's reflections. Quantum wave packets, in tight-binding models fitted to DFT, were run on wide unrelaxed films 4 to 10 nm thick, with a lifetime of 15 fs. Their rise over the bulk's resistivity was the following multiple of this model's for the same finite film: 1.07 to 1.4 for rough Cu(111) and Cu(100), 1.4 to 1.6 for rough Rh(111), 1.6 to 2.4 for rough Mo(100), 0.8 to 0.9 for flat Cu(111), 1.2 to 1.3 for flat Rh(111), and 1.6 to 1.9 for flat Mo(100). On flat Cu(100) they gave a rise of 2 to 4%, where this model gives under 0.5%."], "members": [{"member": "Zr3Al(100), ending in Al and Zr", "r²SCAN": 5.54, "PBEsol": 5.22, "LAK": 5.28}, {"member": "Zr3Al(111)", "note": "Its own record has a doubt.", "r²SCAN": 21.67, "PBEsol": 21.26, "LAK": 20.82}], "agreement": {"margin": 0.3, "all methods": {"on_each_member's_sign": {"agree": 2, "disagree": 0}, "on_each_pair's_order": {"agree": 1, "disagree": 0}}, "PBEsol against r²SCAN": {"on_each_member's_sign": {"agree": 2, "disagree": 0}, "on_each_pair's_order": {"agree": 1, "disagree": 0}, "mean_difference": -0.365, "mean_absolute_difference_as_percent_of_the_mean_size": 2.7, "mean_absolute_difference_in_changes_between_members_as_percent_of_their_mean_size": 0.6}, "LAK against r²SCAN": {"on_each_member's_sign": {"agree": 2, "disagree": 0}, "on_each_pair's_order": {"agree": 1, "disagree": 0}, "mean_difference": -0.555, "mean_absolute_difference_as_percent_of_the_mean_size": 4.1, "mean_absolute_difference_in_changes_between_members_as_percent_of_their_mean_size": 3.7}}}]}